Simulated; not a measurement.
{"formula": "Ca2Au2In", "space_group": "P4/mbm", "property": "orbital make-up of the electronic states", "method": {"name": "r²SCAN, with Löwdin's projections of the states", "program": "our DFT code", "known_error": "In our tests on 61 crystals, our DFT code and VASP agreed within 0.05 eV on a centre and 1 point on a share nine times in ten, but another choice of orbitals often changes a share by 10 to 60% of itself, and typically moves a centre by 0.1 eV, or by 0.3 for an early metal's d and 0.7 for a metal's p."}, "notes": ["Our DFT code projects the states on free atoms' orbitals, made orthogonal by Löwdin's method, and our own script averages over energy, so counts and shares are approximate.", "A shell's centre is the mean energy of the middle 80% of its filled states, over all its element's atoms, and its marks are the means around their 10% and 90% points. Its count includes its share of the bonds, so a formally empty shell has one too.", "Energies are from the Fermi level, and states are counted down to −12 eV, or −17 for In 5s and In 5p. A shell may have gaps between its marks, so its centre is a mean and needn't be a level. Weight in a distant band can pull a mark far out, and the centre too.", "Densities of states are of both spins, and are converged to about 5%, except beside narrow peaks and in dips. Those at the Fermi level are averaged over about 0.1 eV, so beside a steep edge they take in its tail.", "The rest of the states lies in shells that aren't named, such as most elements' outer s, or in no orbital, as between the atoms. Most metals' empty p shells aren't projected on, so their neighbours' counts and shares take in part of that weight.", "The empty d shell of Ca is projected on for the shares, and not for the counts.", "The d shell of Ca is wide enough to take in part of the neighbours' states, so its weight at the Fermi level can be too high.", "These states are calculated without spin–orbit coupling, which would split Au 5d and In 5p."], "values": {"filled_shells": {"Au 5d": {"electrons_per_atom": 9.8, "centre_eV": -4.82, "lower_mark_eV": -5.6, "upper_mark_eV": -4.0}, "In 5s": {"electrons_per_atom": 1.6, "centre_eV": -5.22, "lower_mark_eV": -7.2, "upper_mark_eV": -1.9}, "In 5p": {"electrons_per_atom": 2.8, "centre_eV": -2.04, "lower_mark_eV": -5.3, "upper_mark_eV": -0.2}}, "states_at_the_fermi_level_per_eV_per_atom": 0.54, "mean_states_per_eV_per_atom_in_ranges_from_the_fermi_level": {"−1.5 to 0 eV": 0.36, "−0.3 to 0 eV": 0.59, "0 to 0.3 eV": 0.48, "0 to 1.5 eV": 0.49}, "shares_at_the_fermi_level_percent": {"In 5p": 34, "Ca 3d": 32, "Au 5d": 4, "In 5s": 2, "the rest": 28}, "states_at_the_fermi_level_per_eV_per_atom_of_its_element": {"Ca 3d": 0.43, "Au 5d": 0.058, "In 5s": 0.045, "In 5p": 0.93}}, "structure": {"cell": {"a": 7.84, "c": 3.958}, "sites": [["Ca", "4g", 0.1723, 0.6723, 0], ["Au", "4h", 0.3713, 0.8713, 0.5], ["In", "2b", 0, 0, 0.5]], "relaxed_in": "r²SCAN", "starting_structure": "a calculated one from the Alexandria database"}, "ground_state": {"method": "r²SCAN", "program": "our DFT code", "energy_above_hull_meV_per_atom": 31, "magnetic_order": "none"}, "notes_on_the_results": {"notes": ["Within 1.5 eV of the Fermi level the density of states, per eV and atom and averaged over about 0.1 eV, is highest (0.65) at +0.60 eV. Within 1.5 eV of the Fermi level it is lowest (0.21) at −1.40 eV."]}, "run_times": {"this_property": ["Our DFT code, r²SCAN single point with density of states, 2 runs (10 atoms, 225 k-points, 1,377-point k-mesh for the density of states): 14 to 16 s each on 16 vCPUs (AMD EPYC).", "Of these, the runs added for the analysis of the shells (methods run: r²SCAN) used 4.3 vCPU-minutes.", "Of these, the runs added for the analysis of the Fermi level (methods run: r²SCAN) used 3.7 vCPU-minutes.", "A calculation may also rest on runs that weren't added for it."]}}